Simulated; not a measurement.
{"formula": "RbTiSeS2", "space_group": "P-1", "property": "electric field gradients and quadrupole couplings", "method": {"name": "r²SCAN+rVV10", "program": "dft", "known_error": "In our tests on 74 crystals, 83 quadrupole couplings of various elements lay typically 10% from the measured ones, and within 25% four times in five, though small ones can be far off."}, "notes": ["The gradients are for atoms at rest. Vzz is the tensor's principal value of largest size. A coupling is the size of eQVzz/h, for the isotope's tabulated quadrupole moment Q (Stone, IAEA, INDC(NDS)-0833, 2021). A site's number counts its element's sites in the structure's order."], "caution": "The crystal's structure or ground state is in some doubt; see the notes after the results.", "values": {"sites": {"Rb": {"Vzz_1e21_V_per_m2": 3.52, "asymmetry": 0.17, "isotope": "87Rb", "quadrupole_coupling_size_MHz": 11.4, "highest_NQR_line_MHz": 5.71}, "Ti": {"Vzz_1e21_V_per_m2": 3.08, "asymmetry": 0.61, "Vzz_axis": "at 25° to its shortest bond (to S)", "isotope": "49Ti", "quadrupole_coupling_size_MHz": 18.4, "highest_NQR_line_MHz": 3.79}, "Se": {"Vzz_1e21_V_per_m2": 49.8, "asymmetry": 0.23}, "S1": {"Vzz_1e21_V_per_m2": 1.58, "asymmetry": 0.64, "isotope": "33S", "quadrupole_coupling_size_MHz": 2.65, "highest_NQR_line_MHz": 1.42}, "S2": {"Vzz_1e21_V_per_m2": 2.35, "asymmetry": 0.26, "isotope": "33S", "quadrupole_coupling_size_MHz": 3.94, "highest_NQR_line_MHz": 1.99}}}, "structure": {"cell": {"a": 6.31, "b": 6.323, "c": 7.992, "alpha": 92.18, "beta": 114.09, "gamma": 111.21}, "sites": [["Rb", "2i", 0.2259, 0.1572, 0.3791], ["Ti", "2i", 0.2262, 0.5135, 0.9389], ["Se", "2i", 0.2035, 0.6186, 0.6293], ["S", "2i", 0.2225, 0.6673, 0.2056], ["S", "2i", 0.3395, 0.211, 0.9759]], "relaxed_in": "r²SCAN+rVV10", "starting_structure": "a guess, made by putting other elements into another crystal's structure, and relaxing or resizing it with learned potentials"}, "ground_state": {"method": "r²SCAN+rVV10", "program": "dft", "energy_above_hull_meV_per_atom": 12, "magnetic_order": "none"}, "notes_on_the_results": {"notes": ["The remaining notes are on the crystal's structure and ground state.", "At its size, the gap in r²SCAN+rVV10 is typically 20 to 40% too narrow, by our tests, and can be under half the real one."]}, "run_times": {"this_property": ["r²SCAN+rVV10 single point with electric field gradients (10 atoms, 168 k-points): 19 s on 16 vCPUs (Intel Xeon)."]}}